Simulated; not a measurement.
{"film": "amorphous Y₂O₃", "guest": "Cd", "method": "Plane-wave PAW DFT in our DFT code, at Γ, in fixed periodic cells with one added atom of the guest. Many starts were proposed by a learned potential, and r²SCAN found every structure here, with a cutoff of 330 eV, coarse grids and a held total spin. Energies are single points at those structures, with a free spin and the program's search for lower electronic states, in r²SCAN, r²SCAN+rVV10 and PBEsol at 570 eV, and in HSE06 and DD-PBE0 at 510 eV. (The cutoffs are smooth, and the program's warnings quote their upper ends, 10% higher.) Another method may prefer another site, spin or path than r²SCAN's. DD-PBE0 is PBE0 with 1/ε∞ of exact exchange, here 0.26. A full shell with a wide gap was tested for a magnetic state only in r²SCAN. There is no spin–orbit coupling, and no thermal or zero-point term. A cell's highest filled and lowest empty Kohn–Sham levels are given where they lie at the guest, shifted for its images, which can put them outside the gap.", "cells": "The film is modelled by 6 periodic cells, with no surface, which were chosen from 12 for a low energy and a wide gap. First the learned potential PET-MAD-S 1.6 quenched them from the melt at a median rate of about 600 K/ps, with springs to keep hot anions from pairing. r²SCAN, in an earlier build of our DFT code, then aged each by keeping whichever of over 100 local disturbances lowered it, and r²SCAN+rVV10 relaxed it to zero stress. This record uses 1 of them. Cell 1 is left out, as its film partly crystallised during the searches.", "check_against_measurements": "We found no measured energy of solution or charge level to check these against. Ten ions' bonds in silica, two silicate glasses and As₂Se₃ were a mean of 3.7% from those in X-ray absorption, and mostly too long, which missed our mark of 3%. The measured ions have compensating charges nearby, which these lack, and six are in a glass of another composition.", "known_errors": "Cells scatter by a median 0.14 eV, and in 10 trials another seed's first search moved the stablest energy by a mean of 0.15 eV (each about 6% of a typical one), and at worst by 0.65 eV. In cells four times as large, 9 energies at charge +1 moved by a mean of 0.02 eV (about 1%), 16 at +2 by 0.10 eV (2%), and 10 at higher charges by 0.25 eV (5%), and at worst by 0.53 eV. About a tenth of charged sites have a potential that is centred away from the guest, and can be further off. VASP's r²SCAN, at the same structures, differed from 21 energies of solution by a mean of 0.04 eV (1.5%). A search twice as hard found a site over 0.1 eV lower for 16 of 81 charges, and ended that much higher for 3. Real films have rarer and deeper sites, and other defects, than a few small cells do, and their density may differ.", "film_alone": {"atoms_in_a_cell": {"O": 63, "Y": 42}, "density_g_per_cm3": 5.19, "r²SCAN_permittivity_at_Γ_as_a_median_of_three_cells": {"static": 17.87, "optical": 3.85}, "gap_at_Γ_eV": {"r²SCAN": 4.22, "r²SCAN+rVV10": 4.15, "PBEsol": 3.64, "HSE06": 5.21, "DD-PBE0": 6.03}}, "definitions": "An energy of solution is that of moving one atom from its own crystal (hcp Cd, relaxed in each semilocal method on a dense mesh), or from the vacuum, to the lowest site found in a cell. Any electrons go to or from the middle of that method's gap. A real contact sets another Fermi level, and each eV higher adds the charge × 1 eV, so a negative energy needn't mean that the metal dissolves. A charge is the whole cell's, and needn't be the guest's oxidation state. Its images are corrected by Kumagai and Oba's scheme. Charges from 0 to +2 were tried. A learned potential relaxed over 100 starts in a cell, in its voids and its bonds, and at each charge r²SCAN relaxed the lowest few and some others. In cell 1 r²SCAN also started from low sites found there for Zn and Cu. The guest replaces no atom, so a slow reaction with the film could end lower. A charge has values only if r²SCAN leaves no loose electron, hole or spin in the film in at least half of the cells, though the film's own bonds may take up or give a pair of electrons. A level under 0 or over the gap lies in a band. Two of the film's atoms count as bonded up to 0.33 Å over their covalent radii's sum, unless both are Si, Ge, B or P and they share two or more N, O or C neighbours. A bond is listed as broken or made only if their distance also changes by over 0.5 Å, and a metal's contacts with metals, Si or Ge aren't listed.", "stablest_charge_at_mid-gap": {"r²SCAN": "+2", "r²SCAN+rVV10": "+2", "PBEsol": "+2", "HSE06": "+2", "DD-PBE0": "+2"}, "its_mean_energy_of_solution_eV": {"from_its_crystal": {"r²SCAN": -0.25, "r²SCAN+rVV10": -0.51, "PBEsol": -0.04}, "from_the_free_atom": {"r²SCAN": -1.32, "r²SCAN+rVV10": -1.84, "PBEsol": -1.24, "HSE06": -1.26, "DD-PBE0": -1.39}}, "mean_charge_levels_over_the_valence_edge_eV": {"r²SCAN": {"+2/0": 2.73}, "r²SCAN+rVV10": {"+2/0": 2.71}, "PBEsol": {"+2/0": 2.36}, "HSE06": {"+2/0": 3.5}, "DD-PBE0": {"+2/0": 3.95}}, "methods_agree_on": {"the_stablest_charge": true, "the_sign_from_its_crystal": true, "the_sign_from_the_free_atom": true}, "by_charge": {"0": {"mean_from_its_crystal_eV": {"r²SCAN": 0.99, "r²SCAN+rVV10": 0.76, "PBEsol": 1.03}, "mean_from_the_free_atom_eV": {"r²SCAN": -0.08, "r²SCAN+rVV10": -0.57, "PBEsol": -0.17, "HSE06": 0.53, "DD-PBE0": 0.47}, "r²SCAN_lowest_sites": {"cell 2": {"from_its_crystal_eV": 0.99, "film's_bonds_changed": {"broken": {"Y–O": 49}, "made": {"Y–O": 52}}, "neighbours_Å": "O 2.29, O 2.36, O 2.56, Y 3.09, Y 3.18, Y 3.46", "guest's_Bader_charge_e": 0.1, "cell's_moment_μB": 0, "highest_filled_level": {"over_the_film's_valence_edge_eV": 2.1, "share_on_the_guest": 0.38}, "atoms_within_3.6_Å_of_the_guest_xyz": "O 0.39 -2.10 -0.82; O -1.10 -0.48 2.04; O 1.45 0.43 2.06; Y 2.29 2.07 -0.14; O -1.85 2.09 -1.40; Y 1.68 -1.25 -2.35; Y -3.02 0.97 0.16; O 2.95 0.10 -1.20; O -2.90 -1.09 -0.92; Y -0.41 1.52 2.85; O -1.82 2.38 1.43; Y 0.69 -1.56 2.94; Y -0.19 1.89 -2.89; O 0.95 3.05 1.50; Y -1.55 -2.81 -1.53"}}}, "+1": {"mean_from_its_crystal_eV": {"r²SCAN": 0.57, "r²SCAN+rVV10": 0.33, "PBEsol": 0.73}, "mean_from_the_free_atom_eV": {"r²SCAN": -0.5, "r²SCAN+rVV10": -1.0, "PBEsol": -0.47, "HSE06": -0.13, "DD-PBE0": -0.22}, "r²SCAN_lowest_sites": {"cell 2": {"from_its_crystal_eV": 0.57, "charge_correction_in_that_eV": -0.02, "film's_bonds_changed": {"broken": {"Y–O": 49}, "made": {"Y–O": 52}}, "neighbours_Å": "O 2.18, O 2.24, O 2.37, Y 3.20, Y 3.23", "guest's_Bader_charge_e": 0.61, "cell's_moment_μB": 1.0, "guest's_Hirshfeld_moment_μB": 0.36, "highest_filled_level": {"over_the_film's_valence_edge_eV": 1.89, "share_on_the_guest": 0.38}, "lowest_empty_level": {"over_the_film's_valence_edge_eV": 2.96, "share_on_the_guest": 0.37}, "atoms_within_3.6_Å_of_the_guest_xyz": "O 0.38 -1.89 -1.02; O -1.14 -0.37 1.89; O 1.39 0.53 1.84; O -1.75 2.08 -1.53; O 2.86 0.22 -1.34; Y 2.32 2.19 -0.30; Y -0.45 1.62 2.73; Y -3.06 1.05 0.01; Y 0.67 -1.48 2.81; O -2.90 -1.01 -1.06; O -1.83 2.45 1.27; Y 1.73 -1.16 -2.59; O 0.94 3.14 1.32; O 2.31 -2.23 1.50; Y -1.55 -2.74 -1.69"}}}, "+2": {"mean_from_its_crystal_eV": {"r²SCAN": -0.25, "r²SCAN+rVV10": -0.51, "PBEsol": -0.04}, "mean_from_the_free_atom_eV": {"r²SCAN": -1.32, "r²SCAN+rVV10": -1.84, "PBEsol": -1.24, "HSE06": -1.26, "DD-PBE0": -1.39}, "r²SCAN_lowest_sites": {"cell 2": {"from_its_crystal_eV": -0.25, "charge_correction_in_that_eV": 0.08, "film's_bonds_changed": {"broken": {"Y–O": 47}, "made": {"Y–O": 50}}, "neighbours_Å": "O 2.14, O 2.19, O 2.25, O 2.26, Y 3.31", "guest's_Bader_charge_e": 1.16, "cell's_moment_μB": 0, "atoms_within_3.6_Å_of_the_guest_xyz": "O 0.35 -1.81 -1.09; O -1.02 1.56 -1.15; O -1.22 -0.26 1.87; O 1.34 0.58 1.73; O 2.66 0.29 -1.32; Y -2.97 0.99 0.11; Y 0.64 -1.45 2.76; Y -0.47 1.68 2.74; O -2.93 -1.05 -1.04; Y 2.36 2.30 -0.34; Y 1.71 -1.14 -2.66; O -1.81 2.54 1.28; O 2.30 -2.19 1.48; O -0.32 -3.09 1.64; Y -1.57 -2.75 -1.68"}}}}, "doubts": ["Some of these results are doubtful; see the notes after them."], "notes_on_the_results": {"doubts": ["At charge 0 in cell 2, the film ends 2.27 eV lower in r²SCAN once the guest is taken out again, and that gain isn't counted.", "At charge +1 in cell 2, the film ends 2.27 eV lower in r²SCAN once the guest is taken out again, and that gain isn't counted.", "At charge +2 in cell 2, the film ends 2.27 eV lower in r²SCAN once the guest is taken out again, and that gain isn't counted."]}, "run_times": ["the guest's starting places, by geometry alone: 6 s on 4 vCPUs (AMD EPYC 9755).", "relaxations with a learned potential, and not DFT, 6 runs (106 atoms): 3 to 13 s each on one shared H100.", "relaxations at each charge, in r²SCAN at the searches' cutoff, in our DFT code (106 atoms): 71 s on one H100.", "relaxations at each charge, in r²SCAN at the searches' cutoff, in our DFT code (106 atoms): 416 s on 4 vCPUs (AMD EPYC 9755).", "single points in r²SCAN, then r²SCAN+rVV10, then PBEsol, with the search for lower states, in our DFT code, 4 runs (105 to 106 atoms): 120 to 554 s each on 8 vCPUs (AMD EPYC, AMD EPYC 9755).", "single points in HSE06, then DD-PBE0, with the search for lower states, in our DFT code (105 atoms): 14 s on one H200.", "relaxations of the film with the guest taken out, in r²SCAN at the searches' cutoff, in our DFT code (105 atoms): 360 s on 4 vCPUs (AMD EPYC 9755).", "single points in r²SCAN, with the search for lower states, in our DFT code (105 atoms): 269 s on 8 vCPUs (AMD EPYC 9755).", "single points in HSE06, then DD-PBE0, with the search for lower states, in our DFT code, 3 runs (106 atoms): 15 to 41 s each on one H100.", "the free atom in r²SCAN, in our DFT code (1 atoms): 21 s on 8 vCPUs (AMD EPYC).", "the free atom in r²SCAN+rVV10, in our DFT code (1 atoms): 33 s on 8 vCPUs (AMD EPYC).", "the free atom in PBEsol, in our DFT code (1 atoms): 8 s on 8 vCPUs (AMD EPYC).", "the free atom in HSE06, in our DFT code (1 atoms): 29 s on 8 vCPUs (AMD EPYC).", "the free atom in DD-PBE0, in our DFT code (1 atoms): 39 s on 8 vCPUs (AMD EPYC 9755).", "the guest's own crystal, relaxed in r²SCAN, in our DFT code (2 atoms): 21 s on 8 vCPUs (AMD EPYC).", "the guest's own crystal, relaxed in r²SCAN+rVV10, in our DFT code (2 atoms): 26 s on 8 vCPUs (AMD EPYC).", "the guest's own crystal, relaxed in PBEsol, in our DFT code (2 atoms): 16 s on 8 vCPUs (AMD EPYC)."]}